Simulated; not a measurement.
{"formula": "CaCuO2", "space_group": "P2_1/c", "property": "magnetic ground state among collinear orders", "method": {"name": "r²SCAN", "program": "dft", "known_error": "On insulators without a U in our tests, it told rightly whether a magnet has a net moment or is an antiferromagnet in 124 of 135, missed measured ordered moments by 0.4 μB on average, and gave an order to 9 of 22 that really have none. Its competing phases and elements may have used any of our builds. Put on one zero, their energies agreed within 0.13 meV per atom in nine of ten, but about one magnetic run in fifty ended in another state."}, "notes": ["The moments are spins alone, and a site's is that within a sphere whose radius is about 0.4 of its atom's shortest bond.", "A label such as O2 counts that element's sites, in the structure's order."], "caution": "Some of these results are doubtful; see the notes after them.", "values": {"magnetic_order": "antiferromagnetic", "kind_of_order_is_decided_in_this_method": true, "net_moment_μB_per_formula_unit": 0.0, "site_moments_μB": {"Cu": [0.54, -0.54], "O2": [0.16, -0.16]}, "list_of_orders": [{"order": "spins opposed in none of the Cu–Cu pairs at 3.11 Å and all at 3.87 Å", "energy_meV_per_magnetic_atom": -147}, {"order": "the ground state's order (spins opposed in half of the Cu–Cu pairs at 3.11 Å and all at 3.87 Å)", "energy_meV_per_magnetic_atom": -147}, {"order": "spins opposed in all of the Cu–Cu pairs at 3.11 Å and all at 3.87 Å", "energy_meV_per_magnetic_atom": -143}, {"order": "parallel spins", "energy_meV_per_magnetic_atom": 0}]}, "structure": {"cell": {"a": 3.303, "b": 10.734, "c": 5.403, "beta": 94.7}, "sites": [["Ca", "4e", 0.1831, 0.1367, 0.4348], ["Cu", "4e", 0.3723, 0.6209, 0.5414], ["O", "4e", 0.3019, 0.7355, 0.8131], ["O", "4e", 0.3513, 0.5087, 0.2582]], "relaxed_in": "r²SCAN", "starting_structure": "a calculated one from the Alexandria database"}, "ground_state": {"method": "r²SCAN", "program": "dft", "energy_above_hull_meV_per_atom": 27}, "notes_on_the_results": {"notes": ["By their coarse meshes of k-points, the list's energies can be several meV off.", "The crystal's relaxation began in space group Pnma with 16 atoms in the primitive cell, and didn't keep that symmetry.", "Another structure of this formula, one from the Materials Project in space group P4/mmm, lies 19 meV per atom below the crystal.", "Spins are parallel out to 2.78 Å, and opposed in all of the Cu–Cu pairs at 3.30 Å and in all at 3.58 Å. The spins form alternating (102) layers, 2.0 Å apart. The pairs that O bridges at over 140° are Cu–O–Cu at 3.87 Å (162°), all opposed.", "This is the lowest state found from 19 collinear starts. The list's distances and energies, per Cu, are from rougher runs with fewer k-points, on one structure from earlier in the search, far from the final one. With the two compared states relaxed and with the full k-points, this state lies 135 meV per Cu below the state without moments. The order that is lowest in the list ends 1.1 meV per Cu above this one. The list leaves out further states, from +5.5 up. In the list, the state at 0 is a metal.", "The state without moments gains 77 meV per Cu by a distortion that changes the crystal's symmetry, to which an opposed order led, and the comparison allows for that.", "Without a U, the gap in r²SCAN of a compound with moments on an open d shell can be several times too narrow."]}}